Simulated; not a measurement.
{"formula": "TiVF6", "space_group": "Fm-3m", "property": "phonon spectrum", "method": {"name": "harmonic phonons by finite displacements in r²SCAN+U", "program": "Our DFT code for the forces and phonopy 4.13 for the interpolation, with our own scripts for the force constants and sums", "known_error": "In our tests of r²SCAN, 11 of 136 crystals with a measured structure had an imaginary mode, and in 7 crystals whose lowest mode was at 20i to 73i cm⁻¹, VASP's lay within 9 cm⁻¹ of it."}, "notes": ["The force constants are from frozen waves at 3 distinct wavevectors, on a superlattice that is at least 11 Å across.", "The LO–TO splitting is from Born charges and ε∞ found by perturbation theory in our DFT code with PBEsol+U, on the crystal as relaxed in PBEsol+U, with a U of 2.4 eV on V, so the longitudinal modes and the highest frequency are less sure than the rest.", "The optical frequencies at Γ are without the shift of the longitudinal modes.", "The zone's boundary is listed only where a wave doubles the cell.", "The dispersion's lines are in the reciprocal axes of the conventional cell, and run from Γ up to the wave that doubles the primitive cell. A point with * is interpolated, which is least sure for the lowest branches, and can make a real mode imaginary. At ζ = 0 the longitudinal modes have their shift for that direction. A mode with * that lies below the lowest calculated one may be the interpolation's own error.", "A negative frequency is an imaginary one.", "The remaining notes are on the crystal's structure and ground state.", "In our tests on five chlorides and bromides, the gap in r²SCAN with a U was up to 1.5 eV too narrow. We have tested no fluoride, whose gap may be several eV too narrow.", "r²SCAN+U can choose the wrong magnetic order, or give one to a crystal that really has none."], "caution": "Some of these results are doubtful; see the notes after them.", "structure": {"cell": {"a": 7.827}, "sites": [["Ti", "4a", 0, 0, 0], ["V", "4b", 0.5, 0.5, 0.5], ["F", "24e", 0.2411, 0, 0]], "relaxed_in": "r²SCAN+U (U = 1.4 eV on Ti and 1 eV on V)", "starting_structure": "a guess, made by putting other elements into another crystal's structure, and relaxing or resizing it with learned potentials"}, "values": {"has_imaginary_modes": true, "most_imaginary_frequency_cm-1": -32, "most_imaginary_at": "Γ", "highest_frequency_cm-1": 636, "optical_frequencies_at_gamma_cm-1": [-32, -32, -32, 185, 185, 185, 261, 261, 261, 273, 273, 273, 368, 368, 368, 515, 515, 556, 556, 556, 556], "highest_longitudinal_frequency_at_gamma_cm-1": 636, "frequencies_at_zone_boundary_cm-1": {"X": [-29, 78, 78, 134, 134, 134, 188, 188, 189, 203, 231, 231, 237, 237, 276, 390, 390, 419, 522, 540, 548, 559, 559, 569], "L": [106, 106, 114, 124, 124, 139, 170, 193, 193, 236, 248, 248, 285, 285, 312, 312, 315, 339, 529, 529, 561, 561, 568, 629]}, "dispersion_cm-1": {"(ζ, 0, 0)": {"ζ = 0": [-32, -32, -32, 0, 0, 0, 185, 185, 185, 261, 261, 272, 273, 273, 273, 368, 368, 371, 515, 515, 556, 556, 556, 636], "ζ = 1/4*": [-33, 32, 32, 41, 41, 88, 183, 183, 185, 256, 256, 270, 270, 273, 284, 345, 372, 372, 517, 520, 557, 557, 557, 632], "ζ = 5/12*": [-33, 50, 50, 78, 78, 132, 180, 180, 186, 250, 250, 264, 264, 274, 286, 328, 378, 378, 520, 524, 558, 558, 558, 624], "ζ = 1/2*": [-33, 57, 57, 94, 94, 148, 179, 179, 186, 247, 247, 260, 260, 268, 274, 339, 381, 381, 521, 526, 558, 559, 559, 617], "ζ = 3/4*": [-31, 73, 73, 127, 127, 163, 180, 180, 188, 208, 238, 238, 244, 244, 275, 388, 388, 392, 522, 532, 552, 559, 559, 590], "ζ = 1": [-29, 78, 78, 134, 134, 134, 188, 188, 189, 203, 231, 231, 237, 237, 276, 390, 390, 419, 522, 540, 548, 559, 559, 569]}, "(ζ, ζ, 0)": {"ζ = 0": [-32, -32, -32, 0, 0, 0, 185, 185, 185, 261, 261, 272, 273, 273, 273, 368, 368, 371, 515, 515, 556, 556, 556, 636], "ζ = 1/4*": [38, 42, 46, 63, 87, 98, 177, 182, 189, 252, 262, 269, 270, 270, 289, 340, 352, 376, 520, 521, 557, 558, 559, 632], "ζ = 1/2*": [80, 90, 99, 109, 127, 158, 169, 175, 191, 231, 246, 259, 259, 270, 298, 315, 336, 395, 527, 528, 559, 562, 563, 616], "ζ = 3/4*": [65, 109, 113, 125, 132, 136, 178, 183, 184, 208, 238, 243, 243, 250, 270, 365, 372, 412, 526, 531, 554, 559, 567, 585], "ζ = 1": [-29, 78, 78, 134, 134, 134, 188, 188, 189, 203, 231, 231, 237, 237, 276, 390, 390, 419, 522, 540, 548, 559, 559, 569]}, "(ζ, ζ, ζ)": {"ζ = 0": [-32, -32, -32, 0, 0, 0, 185, 185, 185, 261, 261, 272, 273, 273, 273, 368, 368, 371, 515, 515, 556, 556, 556, 636], "ζ = 1/8*": [15, 19, 19, 49, 49, 57, 181, 185, 185, 261, 261, 267, 272, 272, 280, 362, 362, 368, 517, 517, 556, 556, 557, 635], "ζ = 1/4*": [61, 64, 64, 91, 91, 109, 170, 187, 187, 258, 259, 259, 271, 271, 291, 345, 345, 359, 523, 523, 558, 558, 562, 633], "ζ = 3/8*": [93, 93, 94, 118, 118, 151, 153, 190, 190, 245, 252, 252, 277, 277, 306, 324, 324, 347, 528, 528, 560, 560, 566, 630], "ζ = 1/2": [106, 106, 114, 124, 124, 139, 170, 193, 193, 236, 248, 248, 285, 285, 312, 312, 315, 339, 529, 529, 561, 561, 568, 629]}}, "density_of_states": {"bin_width_cm-1": 40, "percent_of_modes": [1, 4, 11, 9, 12, 6, 17, 3, 5, 6, 1, 0, 0, 14, 8, 3], "percent_imaginary": 0.5}, "mean_frequency_cm-1": null, "zero_point_energy_meV_per_atom": null, "vibrational_entropy_J_per_K_mol_atoms": null, "isochoric_heat_capacity_J_per_K_mol_atoms": null}, "ground_state": {"method": "r²SCAN+U", "program": "our DFT code", "energy_above_hull_meV_per_atom": 0, "magnetic_order": "ferromagnetic", "kind_of_order_is_decided_in_this_method": false}, "notes_on_the_results": {"notes": ["There are imaginary modes at 2 of the 3 wavevectors that were calculated. The lowest calculated mode is 32i cm⁻¹ at Γ. It has 100% of its kinetic energy on F. F moves furthest. So the crystal would distort at 0 K, unless zero-point motion prevents it. Heat can make such a structure stable, which harmonic phonons can't show.", "The sums over the modes don't count as values, since they need every mode to be real. With every imaginary mode, which is 0.5% of all, taken as a real one of the same size, the sums over the zone give a mean frequency of 297 cm⁻¹, a zero-point energy of 55.2 meV per atom, and at 298 K an entropy of 23.5 and a heat capacity of 20.5 J/(K·mol of atoms). The lowest gap in the spectrum runs from 193 to 203 cm⁻¹.", "The forces are those of its calculated ferromagnetic order at 0 K.", "The remaining notes are on the crystal's structure and ground state.", "The magnetic order is undecided, since the lowest states are too close to rank with confidence."]}, "run_times": {"this_property": ["Our DFT code, r²SCAN+U single point (8 atoms, 8×8×8 k-mesh, spin-polarised): 12 s on 4 vCPUs (AMD EPYC).", "Our DFT code, r²SCAN+U single point, 11 runs (spin-polarised): from 24 s (8 atoms, 8×8×8 k-mesh) to 59 s (16 atoms, 256 k-points) on 16 vCPUs (AMD EPYC), summing to 7.6 min.", "Our DFT code, PBEsol+U single point, 3 runs (8 atoms, spin-polarised): from 5 s (4×4×4 k-mesh) to 8 s (7×7×7 k-mesh) on 4 vCPUs (AMD EPYC), summing to 21 s.", "Our DFT code, PBEsol+U relaxation (8 atoms, 6×6×6 k-mesh, spin-polarised, 4 steps): 11 s on 4 vCPUs (AMD EPYC).", "Our DFT code, PBEsol+U single point with band energies, 2 runs (8 atoms, 7×7×7 k-mesh, spin-polarised): 8 s (bands at 7 k-points) and 13 s (bands at 47 k-points) on 4 vCPUs (AMD EPYC).", "Our DFT code, PBEsol+U DFPT permittivity and Born charges with their ground state (8 atoms, 6×6×6 k-mesh, further k-points of its own for the field's response, spin-polarised): 35 s on 4 vCPUs (AMD EPYC).", "phonopy, phonon spectrum and thermal properties from given force constants (8 atoms): 3 s on 4 vCPUs (AMD EPYC).", "phonopy, phonon density of states from given force constants (8 atoms): 2 s on 4 vCPUs (AMD EPYC).", "phonopy, phonon dispersion from given force constants (8 atoms): 2 s on 4 vCPUs (AMD EPYC).", "Together these used 2.1 vCPU-hours."]}}